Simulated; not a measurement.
{"formula": "C10H13NOS", "space_group": "P-1", "property": "effective masses", "method": {"name": "r²SCAN+rVV10 without spin–orbit coupling or phonons, as the bare bands' conductivity masses, averaged over each edge's carriers at 300 K", "program": "The DFT code and BoltzTraP2 26.3.1", "known_error": "We have no test on crystals of molecules or on bands as narrow as its electrons', whose masses depend strongly on the functional, and whose real carriers often hop as small polarons."}, "notes": ["A carrier's mass is the harmonic mean over directions.", "The distance to the next band is the least at one k-point, among the states within 0.1 eV of the edge.", "Coordinates of k are in the reciprocal axes of the conventional cell.", "The remaining notes are on the crystal's structure and ground state.", "In a crystal of molecules, the gap in r²SCAN+rVV10 was typically 35 to 45% narrower than by G₀W₀ in our tests."], "values": {"electron_mass_mₑ": 3.4, "electron_masses_by_direction_mₑ": {"at 27° from the normal to the bc plane": 1.7, "at 13° from [1−11]": 4.4, "at 23° from [111]": 13}, "electron_density_of_states_mass_mₑ": 4.9, "effective_density_of_conduction_states_at_300_K_per_cm3": 2.7e+20, "conduction_bottom_at": "near k = (0.43, 0.35, −0.17)", "distance_to_the_next_conduction_band_eV": 0.14, "hole_mass_mₑ": 2.3, "hole_masses_by_direction_mₑ": {"at 16° from [10−1]": 0.86, "at 21° from [1−10]": 8.1, "at 18° from [111]": 23}, "hole_density_of_states_mass_mₑ": 3.9, "effective_density_of_valence_states_at_300_K_per_cm3": 2e+20, "valence_top_at": "Γ", "distance_to_the_next_valence_band_eV": 0.22}, "structure": {"cell": {"a": 5.792, "b": 7.112, "c": 11.946, "alpha": 87.86, "beta": 82.83, "gamma": 82.53}, "sites": [["C", "2i", 0.0322, 0.108, 0.2492], ["C", "2i", 0.0922, 0.7899, 0.5589], ["C", "2i", 0.1149, 0.2918, 0.4365], ["C", "2i", 0.1283, 0.8844, 0.6545], ["C", "2i", 0.2189, 0.4718, 0.8655], ["C", "2i", 0.2371, 0.1942, 0.2451], ["C", "2i", 0.2186, 0.3465, 0.7668], ["C", "2i", 0.2783, 0.2861, 0.3407], ["C", "2i", 0.2715, 0.7736, 0.4566], ["C", "2i", 0.4319, 0.7283, 0.8975], ["H", "2i", 0.0019, 0.9613, 0.8253], ["H", "2i", 0.0543, 0.5647, 0.8836], ["H", "2i", 0.0729, 0.2627, 0.7834], ["H", "2i", 0.1502, 0.3626, 0.5103], ["H", "2i", 0.1973, 0.733, 0.3829], ["H", "2i", 0.1948, 0.433, 0.6906], ["H", "2i", 0.2569, 0.3913, 0.942], ["H", "2i", 0.2855, 0.9528, 0.6537], ["H", "2i", 0.343, 0.9074, 0.437], ["H", "2i", 0.3647, 0.0677, 0.0933], ["H", "2i", 0.4193, 0.6659, 0.4702], ["H", "2i", 0.3825, 0.2508, 0.7528], ["H", "2i", 0.4359, 0.3518, 0.3409], ["O", "2i", 0.4053, 0.588, 0.8331], ["N", "2i", 0.3913, 0.1737, 0.1442], ["S", "2i", 0.2665, 0.7836, 0.02]], "relaxed_in": "r²SCAN+rVV10", "starting_structure": "a measured one from the Crystallography Open Database"}, "ground_state": {"method": "r²SCAN+rVV10", "program": "dft", "energy_above_hull_meV_per_atom": 145, "magnetic_order": "none"}, "notes_on_the_results": {"notes": ["The remaining notes are on the crystal's structure and ground state.", "Its volume ends 7% smaller than in the measured structure from which it began. The calculation leaves out thermal and zero-point expansion."]}, "run_times": {"this_property": ["r²SCAN+rVV10 single point with band energies, 6 runs (52 atoms, 24 k-points): from 5 s (bands at 1 k-point) to 38 s (bands at 320 k-points) on 16 vCPUs (AMD EPYC), summing to 2.0 min.", "BoltzTraP2, band interpolation and Boltzmann transport (52 atoms, 6 bands, 585 irreducible k-points): 6 s on 4 vCPUs (AMD EPYC).", "Together these used 32 vCPU-minutes."]}}